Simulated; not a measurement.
{"formula": "VO2", "space_group": "C2/m", "property": "lattice thermal conductivity", "of": {"temperature_K": 300}, "method": {"name": "harmonic phonons by finite displacements in r²SCAN+U", "program": "Our DFT code for the forces and phonopy 4.13 for the interpolation, with our own scripts for the force constants and sums", "known_error": "In our tests of r²SCAN, 11 of 136 crystals with a measured structure had an imaginary mode, and in 7 crystals whose lowest mode was at 20i to 73i cm⁻¹, VASP's lay within 9 cm⁻¹ of it."}, "notes": ["The remaining notes are on the crystal's structure and ground state.", "A real form can lie above another if it is made at high pressure or temperature. DFT can also misrank two forms, as r²SCAN puts rutile above anatase, and hcp Co above bcc.", "r²SCAN+U can choose the wrong magnetic order, or give one to a crystal that really has none.", "A U can give moments to a compound with one d electron that really has none, as it does the metal SrVO₃, and VO₂, whose ions really pair."], "caution": "Some of these results are doubtful; see the notes after them.", "structure": {"cell": {"a": 8.878, "b": 5.993, "c": 4.458, "beta": 90.48}, "sites": [["V", "4g", 0, 0.2396, 0], ["V", "4i", 0.2582, 0, 0.4866], ["O", "4i", 0.0972, 0, 0.7979], ["O", "4i", 0.3956, 0, 0.1997], ["O", "8j", 0.149, 0.2561, 0.2984]], "relaxed_in": "r²SCAN+U (U = 1 eV on V)", "starting_structure": "a calculated one from the Materials Project"}, "values": {"conductivity_W_per_m_K": null}, "ground_state": {"method": "r²SCAN+U", "program": "our DFT code", "energy_above_hull_meV_per_atom": 9, "magnetic_order": "ferromagnetic", "kind_of_order_is_decided_in_this_method": false}, "notes_on_the_results": {"notes": ["No conductivity was calculated, since the Boltzmann equation needs every phonon to be real.", "There are imaginary modes at 2 of the 6 wavevectors that were calculated. The lowest calculated mode is 87i cm⁻¹ at Γ. It has 62% of its kinetic energy on O and 38% on V. O moves furthest. So the crystal would distort at 0 K, unless zero-point motion prevents it. Heat can make such a structure stable, which harmonic phonons can't show.", "The remaining notes are on the crystal's structure and ground state.", "The crystal lies 9 meV per atom above another structure of this formula, one from our own calculations in space group P2_1/c.", "The magnetic order is undecided, since the lowest states are too close to rank with confidence.", "The gap depends on the order: in r²SCAN+U and on the same k-points, another state, with opposed spins and no net moment, has a gap that is 0.49 eV wider."]}, "run_times": {"this_property": ["Our DFT code, r²SCAN+U single point, 92 runs (spin-polarised): from 15 s (12 atoms, 512 k-points) to 3.6 min (24 atoms, 256 k-points) on 16 vCPUs, summing to 1.8 h.", "Our DFT code, PBEsol+U single point, 4 runs (12 atoms, spin-polarised): from 4 s (50 k-points, light settings) to 9 s (72 k-points) on 4 vCPUs (AMD EPYC), summing to 25 s.", "Our DFT code, PBEsol+U single point (12 atoms, 400 k-points, spin-polarised): 12 s on 16 vCPUs (Intel Xeon).", "Our DFT code, PBEsol+U search for the lowest filling of the orbitals, 2 runs (12 atoms, 36 k-points, spin-polarised, light settings): 4 to 17 s each on 4 vCPUs (AMD EPYC).", "Our DFT code, PBEsol+U relaxation, 2 runs (12 atoms, spin-polarised): 8 s (360 k-points, 2 steps) and 13 s (160 k-points, 9 steps) on 16 vCPUs (AMD EPYC).", "Our DFT code, PBEsol+U single point with band energies, 3 runs (12 atoms, 360 k-points, spin-polarised): from 8 s (bands at 30 k-points) to 19 s (bands at 304 k-points) on 16 vCPUs (AMD EPYC), summing to 36 s.", "Our DFT code, PBEsol+U DFPT permittivity and Born charges with their ground state (12 atoms, 360 k-points, 720-point k-mesh for the field's response in a reduced basis, spin-polarised): 8.0 min on 16 vCPUs (AMD EPYC).", "phonopy, phonon spectrum and thermal properties from given force constants (12 atoms): 4 s on 4 vCPUs (AMD EPYC).", "phonopy, phonon density of states from given force constants (12 atoms): 3 s on 4 vCPUs (AMD EPYC).", "Together these used 31 vCPU-hours."]}}